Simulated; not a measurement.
{"formula": "Sc2PdPt9", "space_group": "P4/mmm", "property": "orbital make-up of the electronic states", "method": {"name": "r²SCAN, with Löwdin's projections of the states", "program": "our DFT code", "known_error": "In our tests on 61 crystals, our DFT code and VASP agreed within 0.05 eV on a centre and 1 point on a share nine times in ten, but another choice of orbitals often changes a share by 10 to 60% of itself, and typically moves a centre by 0.1 eV, or by 0.3 for an early metal's d and 0.7 for a metal's p."}, "notes": ["Our DFT code projects the states on free atoms' orbitals, made orthogonal by Löwdin's method, and our own script averages over energy, so counts and shares are approximate.", "A shell's centre is the mean energy of the middle 80% of its filled states, over all its element's atoms, and its marks are the means around their 10% and 90% points. Its count includes its share of the bonds, so a formally empty shell has one too.", "Energies are from the Fermi level, and states are counted down to −12 eV, or −17 for Sc 3d. A shell may have gaps between its marks, so its centre is a mean and needn't be a level. Weight in a distant band can pull a mark far out, and the centre too.", "Densities of states are of both spins, and are converged to about 5%, except beside narrow peaks and in dips. Those at the Fermi level are averaged over about 0.1 eV, so beside a steep edge they take in its tail.", "The rest of the states lies in shells that aren't named, such as most elements' outer s, or in no orbital, as between the atoms. Most metals' empty p shells aren't projected on, so their neighbours' counts and shares take in part of that weight.", "The d shell of Sc is wide enough to take in part of the neighbours' states, so its weight in the filled states and at the Fermi level can be too high.", "These states are calculated without spin–orbit coupling, which would split Pt 5d."], "values": {"filled_shells": {"Sc 3d": {"electrons_per_atom": 1.8, "centre_eV": -3.25, "lower_mark_eV": -5.9, "upper_mark_eV": -0.8}, "Pd 4d": {"electrons_per_atom": 9.3, "centre_eV": -2.62, "lower_mark_eV": -5.4, "upper_mark_eV": -0.6}, "Pt 5d": {"electrons_per_atom": 9.0, "centre_eV": -3.4, "lower_mark_eV": -5.7, "upper_mark_eV": -1.0}}, "states_at_the_fermi_level_per_eV_per_atom": 0.93, "mean_states_per_eV_per_atom_in_ranges_from_the_fermi_level": {"−1.5 to 0 eV": 1.0, "−0.3 to 0 eV": 0.93, "0 to 0.3 eV": 0.8, "0 to 1.5 eV": 0.34}, "shares_at_the_fermi_level_percent": {"Pt 5d": 78, "Pd 4d": 8, "Sc 3d": 4, "the rest": 10}, "states_at_the_fermi_level_per_eV_per_atom_of_its_element": {"Sc 3d": 0.23, "Pd 4d": 0.88, "Pt 5d": 0.97}}, "structure": {"cell": {"a": 3.959, "c": 11.923}, "sites": [["Sc", "2g", 0, 0, 0.3312], ["Pd", "1a", 0, 0, 0], ["Pt", "1c", 0.5, 0.5, 0], ["Pt", "2e", 0, 0.5, 0.5], ["Pt", "2h", 0.5, 0.5, 0.3334], ["Pt", "4i", 0, 0.5, 0.1668]], "relaxed_in": "r²SCAN", "starting_structure": "a calculated one from the Alexandria database"}, "ground_state": {"method": "r²SCAN", "program": "our DFT code", "energy_above_hull_meV_per_atom": 6, "magnetic_order": "none"}, "notes_on_the_results": {"notes": ["Within 1.5 eV of the Fermi level the density of states, per eV and atom and averaged over about 0.1 eV, is highest (1.18) at the lower end of that range. Within 1.5 eV of the Fermi level it is lowest (0.076) at +1.35 eV."]}, "run_times": {"this_property": ["Our DFT code, r²SCAN single point with density of states (12 atoms, 243 k-points, 1,734-point k-mesh for the density of states): 25 s on 16 vCPUs (AMD EPYC)."]}}